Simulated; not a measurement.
{"formula": "ZrW2O8", "space_group": "P2_13", "property": "relaxed structure and ground state", "method": {"name": "revPBE+D3", "program": "dft", "in_general": "The crystal is relaxed with density functional theory in a plane-wave PAW code, using revPBE+D3, with spin. That is revPBE, a GGA functional, with the D3(BJ) correction for dispersion forces. DFT starts from a learned potential's guess (PET-MAD or PET-OMat) where that lies near the starting structure, and from the starting structure too where the guess goes far. A few collinear magnetic orders are tried wherever a moment survives, and the relaxation keeps the starting symmetry unless such an order lowers it. All this is at 0 K, for perfectly ordered crystals, without zero-point energy, spin–orbit coupling or a Hubbard U."}, "caution": "Some of these results are doubtful; see the notes after them.", "values": {"volume_Å3_per_atom": 18.02, "density_g_per_cm3": 4.92, "formation_energy_eV_per_atom": -2.357, "band_gap_eV": 3.76, "least_direct_gap_eV": 3.83, "magnetic_order": "none"}, "structure": {"cell": {"a": 9.255}, "sites": [["Zr", "4a", 0.2498, 0.2498, 0.2498], ["W", "4a", 0.588, 0.588, 0.588], ["W", "4a", 0.856, 0.856, 0.856], ["O", "4a", 0.4804, 0.4804, 0.4804], ["O", "4a", 0.7475, 0.7475, 0.7475], ["O", "12b", 0.0429, 0.8134, 0.821], ["O", "12b", 0.0427, 0.2998, 0.1825]], "relaxed_in": "revPBE+D3", "starting_structure": "a measured one from the Crystallography Open Database", "before_relaxation": {"space_group": "P2_13", "cell": {"a": 9.155}, "sites": [["Zr", "4a", 0.2515, 0.2515, 0.2515], ["W", "4a", 0.5913, 0.5913, 0.5913], ["W", "4a", 0.8509, 0.8509, 0.8509], ["O", "4a", 0.4833, 0.4833, 0.4833], ["O", "4a", 0.7414, 0.7414, 0.7414], ["O", "12b", 0.0381, 0.8058, 0.82], ["O", "12b", 0.0427, 0.3026, 0.1883]]}}, "measured": ["Measured at an unlisted temperature: a = 9.155 Å (Acta Crystallographica C 51, 2210, 1995; COD 1000396). The relaxed volume is 3.3% larger. In the measured cell, the relaxed fractional coordinates put every atom within 0.10 Å of its measured place."], "notes_on_the_results": {"notes": ["Relaxed ZrW₂O₈: space group P2_13, 44 atoms in the primitive cell, 18.02 Å³ per atom, 4.92 g/cm³", "Neighbours: Zr has 6 O (3 at 2.07 and 3 at 2.11 Å) [ZrO₆ octahedron, angles 87 to 93°]. W1 and W2 have 4 O at 1.72 to 1.82 Å [WO₄, with angles of 103, 109, 110 and 115°]. O1 and O2 have 1 W at 1.72 to 1.74 Å. O3 and O4 have 1 W at 1.80 to 1.82 Å and 1 Zr at 2.07 to 2.11 Å (W–O–Zr 153 to 171°). The shortest Zr–W distance is 3.78 Å.", "Formation energy: −2.357 eV per atom, from hcp Zr (space group P6_3/mmc), bcc W (space group Im-3m) and O₂ molecules.", "D3's coefficients for W aren't steady in this crystal. As its lengths go from 85% to 102%, their change moves D3's energy by 55 meV per atom, by the program s-dftd3. In our tests of HSE06+D3, crystals in which it moved by over 8 meV per atom typically came out 2% larger in volume than in r²SCAN+rVV10, and others 3% smaller. So this cell and its energy may be false.", "Magnetism: no moments survive from a start with parallel spins.", "Band gap (revPBE+D3): 3.76 eV, indirect, from R to a point near k = (0.45, 0, 0). The least direct gap is 3.83 eV, at a point near k = (0.45, 0, 0). Here k is in the reciprocal axes of the conventional cell."], "on_the_method": {"caveats": ["D3's coefficients for W aren't steady in this crystal. As its lengths go from 85% to 102%, their change moves D3's energy by 55 meV per atom, by the program s-dftd3. In our tests of HSE06+D3, crystals in which it moved by over 8 meV per atom typically came out 2% larger in volume than in r²SCAN+rVV10, and others 3% smaller. So this cell and its energy may be false.", "D3's coefficients change steeply with this crystal's size, which may have given it a false cell, energy, modulus or magnetic order."]}}, "run_times": {"this_calculation": ["The learned potential PET-MAD, first guess at the structure, which DFT may not use (44 atoms): 13 s on 4 vCPUs (Intel Xeon).", "revPBE+D3 single point, 2 runs (44 atoms): 34 s (54 k-points) and 38 s (3×3×3 k-mesh, spin-polarised) on 4 vCPUs (AMD EPYC).", "revPBE+D3 relaxation (44 atoms, 3×3×3 k-mesh, 9 steps): 22 s on 16 vCPUs (Intel Xeon).", "revPBE+D3 single point with band energies, 3 runs (44 atoms, 3×3×3 k-mesh): from 22 s (bands at 32 k-points) to 27 s (bands at 34 k-points) on 16 vCPUs (AMD EPYC), summing to 72 s.", "s-dftd3, D3 dispersion energies at several volumes (44 atoms): 1 s on 4 vCPUs (Intel Xeon).", "Together these used 31 vCPU-minutes."]}}